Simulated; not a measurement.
{"formula": "Mn2FeGe", "space_group": "F-43m", "property": "surface energy and work function", "of": {"face": "(1 1 0)", "termination": "Mn2FeGe, with Mn2FeGe at 2.07 Å beneath it as cut"}, "method": {"name": "r²SCAN on a slab", "program": "dft", "known_error": "In our r²SCAN tests on four faces of Fe and Ni, work functions were 0.25 to 1.0 eV too low, and Fe's mean surface energy matched measurement; other magnets' are untested."}, "notes": ["Those differ slightly, which adds to the error of any difference between the runs, and can by itself fail a check.", "The slab was started in the crystal's magnetic order, and no other was tried at the face.", "The surface stress is rough: in our test on one face of a metal, it went from 0.8 to 1.9 N/m with the mesh and the thickness.", "The moments are sizes, for each element's outermost atoms, however deep those lie. Each is within a sphere whose radius is about 0.4 of its atom's shortest bond, so a change in that bond at the face changes the value by that alone.", "The cut breaks 24.1 Mn–Fe (2.55 to 2.97 Å), 24.1 Mn–Ge (2.55 to 2.98 Å), 8.0 Fe–Ge (2.52 Å) and 8.0 Mn–Mn (2.55 Å) bonds per nm², for the two new faces together.", "The slab is bare and stoichiometric. A learned potential (PET-OMat) chose its cut and starting positions, from which r²SCAN relaxed it. A reconstruction may have been missed, and no other thickness was tried.", "The remaining notes are on the crystal's structure and ground state.", "r²SCAN puts the magnetic metals Cr, Fe and Co too low in energy beside many of their compounds, so one that has been made can seem unstable, most of all where that element is among its competing phases.", "r²SCAN can give a metal moments that are too large, or that the real one lacks, and can choose the wrong order.", "r²SCAN's large moments on Mn made several metals' volumes over 5% too large in our tests."], "caution": "The crystal's structure or ground state is in some doubt; see the notes after the results.", "values": {"surface_energy_J_per_m2": 1.49, "work_function_eV": 4.45, "tensile_surface_stress_averaged_over_directions_N_per_m": 1.2, "outer_atoms_move_out_from_slab_middle_A": {"Mn": 0.07, "Fe": 0.07, "Ge": 0.09}, "moment_within_spheres_of_topmost_atoms_μB": {"Mn": 3.72, "Fe": 2.77}, "their_moment_within_spheres_in_the_crystal_μB": {"Mn": 3.25, "Fe": 2.33}}, "structure": {"cell": {"a": 5.907}, "sites": [["Mn", "4a", 0, 0, 0], ["Mn", "4c", 0.25, 0.25, 0.25], ["Fe", "4b", 0.5, 0.5, 0.5], ["Ge", "4d", 0.75, 0.75, 0.75]], "relaxed_in": "r²SCAN", "starting_structure": "a calculated one from the Open Quantum Materials Database", "slab": {"atoms": 40, "thickness_A": 10.3, "surface_cell": {"a": 7.34, "b": 7.17, "gamma": 109.0}}}, "ground_state": {"method": "r²SCAN", "program": "dft", "energy_above_hull_meV_per_atom": 88, "magnetic_order": "antiferromagnetic"}, "notes_on_the_results": {"notes": ["The remaining notes are on the crystal's structure and ground state.", "Another structure of this formula, one built by analogy with a form of Co₂FeGe, in space group Fm-3m, lies 25 meV per atom below the crystal.", "In its magnetic order, a distortion strains the crystal by up to 1.7% and shifts atoms by up to 0.03 Å, which is averaged out in the structure that is given."]}, "run_times": {"this_property": ["The learned potential PET-OMat, first guess at the structure, which DFT may not use (8 atoms): 9 s on 4 vCPUs (Intel Xeon).", "The learned potential PET-OMat, screening and relaxations of candidate slabs, 3 runs (at most 96 atoms): from 25 s (1 face) to 45 s (7 faces) on 16 vCPUs, summing to 98 s.", "r²SCAN relaxation in a fixed cell (40 atoms, 30 k-points, spin-polarised, cell with vacuum, 8 steps): 2.7 min on 16 vCPUs (AMD EPYC).", "r²SCAN single point, 2 runs (spin-polarised): 82 s (8 atoms, 1,960 k-points) and 3.0 min (40 atoms, 64 k-points, cell with vacuum) on 16 vCPUs (AMD EPYC).", "r²SCAN single point (8 atoms, 2,156 k-points, spin-polarised): 8 s on one H100 GPU.", "r²SCAN single point (8 atoms, 2,048 k-points, spin-polarised): 12 min on 4 vCPUs (Intel Xeon 6975P-C).", "r²SCAN relaxation in a fixed cell, 3 runs (spin-polarised, cell with vacuum): from 53 s (16 atoms, 81 k-points, 9 steps) to 5.6 min (32 atoms, 54 k-points, 10 steps) on 16 vCPUs (AMD EPYC), summing to 8.0 min.", "r²SCAN single point, 4 runs (spin-polarised): from 41 s (16 atoms, 196 k-points, cell with vacuum) to 3.5 min (16 atoms, 1,120 k-points) on 16 vCPUs (AMD EPYC), summing to 8.4 min.", "Together these used 7.5 vCPU-hours and 8 s of an H100.", "These runs were for 4 cuts of its faces together."]}}